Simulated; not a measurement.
{"formula": "ZrSnS3", "space_group": "Pnma", "property": "point defect", "of": {"defect": "Nb on Zr's site"}, "method": {"name": "r²SCAN+rVV10 supercell at one k-point, searched from several starting structures in PBEsol, corrected for its size, and set against HSE06's band edges", "program": "VASP 6.6.1, with our DFT code for the band edges and the permittivity, and pydefect 0.10.1 for the correction"}, "notes": ["Charges from +1 to −3 were calculated, in a supercell of 60 atoms whose images lie 10.0 Å apart. There, at one mean-value k-point, away from Γ, VASP relaxed 21 defect structures with PBEsol, and then, with r²SCAN+rVV10, the best at each charge that the defect held. A relaxation stops, often at its first step in the second functional, once it is predicted to gain under 4 meV more in the first or 8 meV in the second, and that gain is counted. One that runs out of steps may have up to 50 meV left. The size correction (after Kumagai and Oba) uses a static permittivity of 16 to 31 by axis.", "The remaining notes are on the crystal's structure and ground state.", "The gap in r²SCAN+rVV10 is typically 20 to 30% too narrow, by our tests."], "caution": "Some of these results are doubtful; see the notes after them.", "values": {"host_band_gap_eV": 1.52, "stable_charges": [1, 0, -1, -2], "transition_levels": [{"charges": "+1/0", "above_valence_band_eV": 0.89, "below_conduction_band_eV": 0.64}, {"charges": "0/-1", "above_valence_band_eV": 1.2, "below_conduction_band_eV": 0.33}, {"charges": "-1/-2", "above_valence_band_eV": 1.41, "below_conduction_band_eV": 0.12}], "formation_energy_with_fermi_level_at_valence_band_top_eV": {"+1": 0.01, "0": 0.89, "-1": 2.09, "-2": 3.5, "-3": 5.45}, "formation_energy_with_fermi_level_in_mid_gap_eV": 0.77, "growth_for_these_energies": {"favours_the_defect": "most", "chemical_potentials_from_elements_at_0_K_eV": {"Nb": -2.75, "Zr": -4.41}, "in_equilibrium_with": ["solid Sn₂S₃ from the Materials Project", "solid SnNb₃S₆ from the Materials Project"]}, "unpaired_electrons": {"+1": 0, "0": 1, "-1": 2, "-2": 3}, "capture_of_a_carrier": {"charge_before": 0, "captures": "hole", "zero_phonon_line_eV": 0.89, "relaxation_energy_eV": 0.27, "mean_phonon_energy_meV": 30, "huang_rhys_factor": 8.8, "classical_barrier_to_nonradiative_capture_eV": 0.37, "emission_peak_if_radiative_eV": 0.62, "emission_width_at_300_K_eV": 0.29}}, "structure": {"cell": {"a": 9.303, "b": 3.728, "c": 13.83}, "sites": [["Zr", "4c", 0.1622, 0.25, 0.0484], ["Sn", "4c", 0.0445, 0.25, 0.6715], ["S", "4c", 0.0113, 0.25, 0.8921], ["S", "4c", 0.1702, 0.25, 0.4928], ["S", "4c", 0.2719, 0.25, 0.2167]], "relaxed_in": "r²SCAN+rVV10", "starting_structure": "a measured one from the Crystallography Open Database"}, "ground_state": {"method": "r²SCAN+rVV10", "program": "our DFT code", "energy_above_hull_meV_per_atom": 0, "magnetic_order": "none"}, "notes_on_the_results": {"notes": ["Aligned by the mean electrostatic potential, HSE06's valence-band top lies 0.20 eV below r²SCAN+rVV10's, and its conduction-band bottom 0.20 eV above r²SCAN+rVV10's, whose gap is 1.13 eV with the supercell's settings. These values leave out spin–orbit coupling, which hardly changes the ground state's gap. Unless it is said below, a deep level stays put while those edges move, so its depth changes by that edge's shift.", "At a charge of +1, it has 6 S at 2.42 to 2.55 Å, where Zr had 6 S at 2.54 to 2.60 Å. At a charge of 0, with one unpaired electron and 77% of the atoms' spin on one Nb, it has 6 S at 2.44 to 2.57 Å, where Zr had 6 S at 2.54 to 2.60 Å. At a charge of −1, with two unpaired electrons and 73% of the atoms' spin on one Nb, it has 6 S at 2.53 to 2.57 Å, where Zr had 6 S at 2.54 to 2.60 Å. At a charge of −2, with three unpaired electrons and 70% of the atoms' spin on one Nb, it has 6 S at 2.54 to 2.62 Å, where Zr had 6 S at 2.54 to 2.60 Å.", "At a charge of 0 the defect can capture a hole from the valence-band top, which frees 0.89 eV. The atoms then move, by 2.1 amu^½ Å in mass-weighted distance, and give 0.27 eV to phonons, so the emission peaks at 0.62 eV. Of that relaxation, 0.10 eV is the correction for the cell's size, mostly for the ions' polarisation beyond it. The motion and its forces are only those within the cell. By the forces that set off that motion, the phonons' mean energy is 30 meV, and so the Huang–Rhys factor is 8.8. That makes the band 0.21 eV wide at half its height in the cold, and 0.29 eV at 300 K. The two states' parabolas cross 0.37 eV up, which is the classical barrier to capture without light. Any error in HSE06's gap passes into these energies. Stiff modes rule the phonons' mean energy, so the Huang–Rhys factor is a lower bound. In our tests in GaN, this method's emission peaks were 0.15 to 0.9 eV too low.", "Where Nb has a partly filled d or f shell, its levels are less sure, since r²SCAN misplaces such a shell. That near the conduction-band bottom, and at so high a charge, (−1/−2) may not lie in the gap at all, given the error of the correction for the cell's size.", "At a charge of −3, where it isn't stable, the last carriers may be the band's own, which only so small a cell holds near the defect. The level (−1/−2) lies inside r²SCAN's own conduction band, and would leave the gap if it moved with that edge to HSE06's. The charge −1 is stable by only 0.10 eV, which is within this method's error, so it may not be stable at all. Each charge's spin was chosen at a k-point that splits degenerate levels, and in PBEsol unless another came close there, so a higher one may be the true one. Only the nearest neighbours are listed, so longer bonds may be left out."], "on_the_method": {"known_error": "Twenty donors' levels were 0.15 eV from measured ones on average, but the seven deeper than 0.1 eV were 0.4 off and the worst 1.4; formation energies were 0.5 eV off for Schottky and Frenkel pairs, nearly all in halides, and a like calculation of neutral oxygen vacancies was 0.8 eV off."}}, "run_times": {"this_property": ["Our DFT code, r²SCAN single point, 2 runs (20 atoms): 8 s (20 k-points) and 48 s (84 k-points) on 4 vCPUs.", "Our DFT code, r²SCAN single point with band energies (20 atoms, 20 k-points, bands at 93 k-points): 15 s on 16 vCPUs (AMD EPYC).", "Our DFT code, r²SCAN single point with band energies (20 atoms, 20 k-points, bands at 14 k-points): 28 s on 4 vCPUs (Intel Xeon).", "Our DFT code, HSE06 single point with band energies (20 atoms, 32 k-points, bands at 3 k-points): 2.9 min on 32 vCPUs (AMD EPYC).", "Our DFT code, r²SCAN single point with band energies (20 atoms, 48 k-points, bands at 4 k-points): 16 s on 4 vCPUs (AMD EPYC).", "Our DFT code, r²SCAN DFPT Γ-point phonons, permittivity and Born charges with their ground state (20 atoms, 60 k-points, further k-points of its own for the field's response): 2.4 min on 16 vCPUs (AMD EPYC).", "pydefect, finite-size charge corrections, 30 runs: 2 to 5 s each on 4 vCPUs (AMD EPYC), summing to 81 s.", "Its runs, timed or not, include those on the perfect crystal, and any on an element, but not those behind its hull of competing phases."]}}